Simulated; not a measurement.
{"step": "(CH3)2NNH2* → CH3N(CH3)NH* + H*", "face": "ε-TaN(10-11)", "about": "Part of a network of reactions for the thermal atomic layer deposition of TaN on itself. The slab was cut from the crystal at rev-vdW-DF2's lattice (a = 5.210, c = 2.913 Å), and is 9.2 Å thick, with its lowest 58% of atoms held and N outermost. In rev-vdW-DF2 it had the lowest surface energy of 12 endings with the film's own formula, of 4 low-index faces that aren't polar, each in its smallest cell. In rev-vdW-DF2's tests of this slab with Cl, CO and an adatom, a finer k-mesh than the energies' moved an energy of adsorption by up to 0.02 eV (0.7%), a wider cell (where the site was the same) by 0.006 eV (0.3%), and more held layers by 0.03 eV (1.1%), where the percentages are of those energies' mean size. Vibrations are taken on a rigid slab, so by the reduced mass the stretch of a bond to one of its N, other than H's, can be a quarter or more too low. The film is taken to be this form of the crystal, though it may grow in another, or be amorphous.", "method": "Plane-wave PAW DFT in our DFT code. rev-vdW-DF2 made the structures and vibrations, from starts that learned potentials proposed, and r²SCAN+rVV10, optB88-vdW and RPBE are single points on those structures. optB88-vdW is close kin to rev-vdW-DF2, so their agreement shows little, and RPBE has no dispersion, so it binds large fragments too weakly. A star marks what is adsorbed. Each fragment is alone in its cell on a clean face, where a film that grows is crowded and rough. Energies are electronic, with no zero-point energy unless they say so. The slab is Ta48N48, with its lowest 56 atoms held, in a cell of 1.12 nm² by 25 Å, with a dipole correction. Its k-mesh is 2×2 shifted for structures and 3×3 shifted for energies, which are extrapolated from a Gaussian smearing of 0.2 eV. Each energy had a search for lower electronic states. rev-vdW-DF2's also tested for a magnet, and the other methods have spin only where it found one. Wavenumbers are with the slab held still, so by the reduced mass the stretch of a bond to one of its atoms is too low, by up to about half where that atom is much the lighter. Reactants and products are each at their lowest found, and apart, from runs that aren't among those timed here. Free molecules and solids were relaxed in rev-vdW-DF2 too, in cells and meshes of their own, and each method has one cutoff for them and the slab. Atoms count as bonded within 1.22 times the sum of their covalent radii plus 0.1 Å, and hollows of different stacking aren't told apart.", "search": "The learned potential PET-MAD began 18 scans and 40 guesses with the bonds half made, and refined the lowest, which it also tried at 24 other places. Another learned potential climbed from 32 copies of the lowest tops. DFT tried 2 of the lowest paths, and a lower one may exist. Moves between sites and conformers are taken to be faster than the step. One calculator jumped between all these structures, which is the likely cause of any warning on its trajectory's energy.", "known_errors": ["Against 15 barriers of small molecules on Ru, Rh, Ir and NiAl, derived from measurements (three are those of functionals that match molecular beams, one of them RPBE), the mean absolute error was 0.41 eV (46% of the mean size) in rev-vdW-DF2, 0.50 (55%) in r²SCAN+rVV10, 0.35 (39%) in optB88-vdW and 0.16 (18%) in RPBE. On average rev-vdW-DF2 put the 7 from the gas 0.56 eV (77%) too low, the 5 splittings on the surface 0.29 eV (31%) too low and the 3 recombinations 0.28 eV (22%) too high. In rev-vdW-DF2, 29 differences between them of over 0.2 eV (0.87 on average) were 58% off, and 86% had the right sign. So rev-vdW-DF2 missed our pass mark (0.2 eV and 25%, with differences under 50% off and 85% right in sign). RPBE met it. Trends between faces are barely tested. No measured case had a halogen, a precursor or a large ligand, or was on Mo or a silicide.", "A random 162 steps were searched again on PET-MAD alone, about three times as hard and from another seed. In rev-vdW-DF2 its top was over 0.1 eV lower (about 14% of a typical barrier) in 24, and that much higher in 11. Only 10 of the lower ones were converged saddles that lead to the products, and those were at most 0.5 eV lower.", "As a test of the program alone, VASP made r²SCAN+rVV10 single points on the same structures for 1099 steps of smaller fragments without spin. Its barriers differed from our DFT code's by a mean 0.004 eV (0.6% of their mean size), and by at most 0.03."], "outcome": "The top is a saddle that was converged on DFT's forces, with a negative curvature along its mode. DFT relaxations from its two sides gave the structures before and after it. Those could stop at 0.05 eV/Å, so either may be a shelf and no true minimum.", "top_above_the_reactants_eV": {"rev-vdW-DF2": 0.42, "r²SCAN+rVV10": 0.43, "optB88-vdW": 0.44, "RPBE": 0.44, "range": "0.02 eV, 5% of their mean size (0.02 eV without RPBE)"}, "top_above_the_free_molecule_eV": {"rev-vdW-DF2": -1.64, "r²SCAN+rVV10": -1.87, "optB88-vdW": -1.7, "RPBE": -0.46, "range": "1.41 eV, 99% of their mean size (0.23 eV without RPBE)", "signs": "agree"}, "reaction_energy_eV": {"rev-vdW-DF2": -1.43, "r²SCAN+rVV10": -1.53, "optB88-vdW": -1.44, "RPBE": -1.14, "range": "0.39 eV, 28% of their mean size (0.10 eV without RPBE)", "signs": "agree"}, "rates": {"about": "By transition-state theory, at kT/h over the highest in free energy of the top and the two sides, with no tunnelling, diffusion or count of equivalent paths. Where two fragments meet, a constant is per site, and is to be multiplied by both coverages. The adsorbate's atoms vibrate harmonically on a rigid slab, with imaginary modes and those under 50 cm⁻¹ raised to that, which understates the entropy of what is loosely bound.", "°C": [200, 300, 400], "forward": {"rev-vdW-DF2_zero_point_change_to_the_top_eV": -0.17, "rev-vdW-DF2_prefactor_over_the_top_at_300_°C_per_s": "4.3e+12", "log10_rate_constant_per_s": {"rev-vdW-DF2": [9.9, 10.5, 10.8], "r²SCAN+rVV10": [9.8, 10.4, 10.7], "optB88-vdW": [9.7, 10.2, 10.6], "RPBE": [9.7, 10.2, 10.6], "range": [0.2, 0.3, 0.2], "range_without_RPBE": [0.2, 0.3, 0.2]}}, "backward": {"rev-vdW-DF2_zero_point_change_to_the_top_eV": -0.03, "rev-vdW-DF2_prefactor_over_the_top_at_300_°C_per_s": "1.7e+13", "log10_rate_constant_per_s": {"rev-vdW-DF2": [-6.2, -2.8, -0.3], "r²SCAN+rVV10": [-7.4, -3.7, -1.2], "optB88-vdW": [-6.6, -3.0, -0.6], "RPBE": [-3.4, -0.4, 1.7], "range": [4.0, 3.3, 2.9], "range_without_RPBE": [1.2, 0.9, 0.9]}}, "from_the_gas": {"about": "Of an ideal gas that is trapped at every collision, and then either leaves or takes this step, on 15 sites a nm².", "collisions_per_site_and_s_at_10_Pa": [10000.0, 9500.0, 8700.0], "log10_chance_per_collision": {"rev-vdW-DF2": [0.0, 0.0, 0.0], "r²SCAN+rVV10": [0.0, 0.0, 0.0], "optB88-vdW": [0.0, 0.0, 0.0], "RPBE": [-0.2, -0.7, -1.2], "range": [0.2, 0.7, 1.2], "range_without_RPBE": [0.0, 0.0, 0.0]}}}, "in_rev-vdW-DF2": {"apart": {"(CH3)2NNH2*": "N to 1 Ta (×2)", "CH3N(CH3)NH*": "N to 1 Ta; N to 2 Ta", "H*": "H to 2 Ta"}, "along_the_path": {"before": {"eV_against_the_top_on_the_structures_mesh": -0.41, "parting_N10–H12_Å": 1.04, "bonded": "N to 1 Ta (×2)"}, "top": {"eV_against_the_top_on_the_structures_mesh": 0.0, "parting_N10–H12_Å": 1.35, "bonded": "N to 1 Ta (×2); H to 1 N"}, "after": {"eV_against_the_top_on_the_structures_mesh": -0.78, "parting_N10–H12_Å": 2.78, "bonded": "N to 1 Ta; N to 2 Ta; H to 1 N"}}, "at_the_top": {"bonds_to_the_slab_Å": {"N5–Ta(s)": [2.29], "N10–Ta(s)": [2.37], "H12–N(s)": [1.23]}, "own_bonds_Å": {"C1–N5": 1.49, "N5–C6": 1.48, "N5–N10": 1.46, "N10–H12": 1.35}, "bader_charge_e": -0.03, "bader_charges_e": {"C1": 0.28, "N5": -0.73, "C6": 0.28, "N10": -0.83}, "work_function_eV": {"clean": 4.28, "with_it": 3.31}, "d_band_centre_of_the_bonded_atoms_when_clean_eV": 0.88, "largest_move_of_a_slab_atom_Å": 0.13, "wavenumbers_cm-1": "1113i 77 110 182 184 250 262 272 331 440 450 556 559 816 937 967 1073 1125 1156 1193 1252 1372 1378 1411 1420 1424 1438 1448 1468 2889 2920 3001 3008 3043 3044 3285", "structure_Å": "C1 0.00 0.00 2.40; H2 -0.85 0.43 1.85; H3 0.76 0.77 2.56; H4 -0.35 -0.40 3.36; N5 0.59 -1.09 1.58; C6 1.69 -1.73 2.35; H7 1.30 -2.06 3.33; H8 2.08 -2.58 1.78; H9 2.50 -1.00 2.50; N10 -0.44 -2.07 1.26; H11 -0.47 -2.76 2.02; H12 -1.71 -1.73 0.93; Ta(s) 1.24 -0.41 -0.51; Ta(s) -0.97 -3.05 -0.84; N(s) -2.57 -1.96 0.08"}}, "notes": ["No barrier was sought between the gas and its adsorbed state."], "run_times": ["a search for a fragment's poses with the learned potential PET-MAD (108 atoms): 727 s on 16 vCPUs (AMD EPYC).", "a search for a step's saddles with the learned potential PET-MAD (108 atoms): 538 s on 16 vCPUs (AMD EPYC).", "rev-vdW-DF2 search for a saddle and its ends in our DFT code, with the learned potential PET-MAD choosing the steps (108 atoms): 1,644 s on 16 vCPUs (Intel Xeon).", "rev-vdW-DF2 relaxation of a slab in our DFT code (96 atoms): 72 s on 16 vCPUs (AMD EPYC).", "rev-vdW-DF2 single point on a slab in our DFT code, with a search for lower electronic states, 3 runs (96 to 108 atoms): 51 to 1,028 s each on 16 vCPUs (Intel Xeon).", "r²SCAN+rVV10 single point on a slab in our DFT code, with a search for lower electronic states, 2 runs (96 to 108 atoms): 269 to 514 s each on 16 vCPUs (AMD EPYC, Intel Xeon).", "optB88-vdW single point on a slab in our DFT code, with a search for lower electronic states, 2 runs (96 to 108 atoms): 78 to 100 s each on 16 vCPUs (AMD EPYC).", "RPBE single point on a slab in our DFT code, with a search for lower electronic states, 2 runs (96 to 108 atoms): 117 to 153 s each on 16 vCPUs (AMD EPYC, Intel Xeon).", "searches for saddles and their ends with a learned potential, and not DFT (108 atoms): 18 s on one shared H100.", "rev-vdW-DF2 force constants of an adsorbate by finite differences in our DFT code, 2 runs (108 atoms): 925 to 2,567 s each on 16 vCPUs (AMD EPYC, Intel Xeon)."]}